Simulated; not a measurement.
{"formula": "PrNi", "space_group": "Cmcm", "property": "relaxed structure and ground state", "method": {"name": "OFR2", "program": "VASP 6.6.1", "in_general": "The crystal is relaxed with density functional theory in VASP, a plane-wave PAW code, using OFR2, a meta-GGA functional that takes the density's Laplacian in place of the orbitals' kinetic energy, with spin. DFT starts from a learned potential's guess (PET-MAD or PET-OMat) where that lies near the starting structure, and from the starting structure too where the guess goes far. A few collinear magnetic orders are tried wherever a moment survives, and the relaxation keeps the starting symmetry unless such an order lowers it. All this is at 0 K, for perfectly ordered crystals, without zero-point energy, spin–orbit coupling, a Hubbard U or long-range dispersion forces. VASP gives the energies, forces and stresses, and our own optimiser moves the atoms and the cell, with the stress corrected for the finite cutoff. In our tests 14 of 17 magnets with up to four atoms gave a result, for 4 to 38 core-hours each, and most larger ones hadn't after three hours on 16 CPUs. Its stress missed its energy's slope by enough to move the volumes of elemental H, Mn and Fe by 4 to 5%, and its forces on Zr were noisy by up to 0.08 eV/Å. Two elements that it doesn't take here converged in it to energies that seem too low by over 0.1 eV per atom, and a compound could do the same.", "caveats": ["Holding 4f in the core can leave false steps in formation energy against La and Lu, which keep it in the valence. We haven't measured them in OFR2. A frozen 4f shell overstates the lanthanides' contraction. In our r²SCAN tests against measured cells, insulators' volumes were typically 2% too large with Pr or Nd and 1 to 2% too small with Dy to Tm, against 0.5% too large with Y, La or Lu.", "In our tests this functional took one or more elements, which it isn't run on, to energies that seem too low by over 0.1 eV per atom. A compound could do the same.", "Our PAW files hold the 4f electrons of Pr in the core, as those of a trivalent ion, so its 4f moments and levels are left out unless a method treats that shell by name."]}, "notes": ["Pr is calculated as trivalent, with its 4f electrons held in the core, so their moment and levels are left out.", "Holding 4f in the core can leave false steps in formation energy against La and Lu, which keep it in the valence. We haven't measured them in OFR2. A frozen 4f shell overstates the lanthanides' contraction. In our r²SCAN tests against measured cells, insulators' volumes were typically 2% too large with Pr or Nd and 1 to 2% too small with Dy to Tm, against 0.5% too large with Y, La or Lu."], "structure": {"cell": {"a": 3.833, "b": 10.601, "c": 4.255}, "sites": [["Pr", "4c", 0, 0.137, 0.25], ["Ni", "4c", 0, 0.4304, 0.25]], "relaxed_in": "OFR2", "starting_structure": "a measured one from the Crystallography Open Database", "before_relaxation": {"space_group": "Cmcm", "cell": {"a": 3.831, "b": 10.543, "c": 4.369}, "sites": [["Pr", "4c", 0, 0.1382, 0.25], ["Ni", "4c", 0, 0.4276, 0.25]]}}, "values": {"volume_Å3_per_atom": 21.61, "density_g_per_cm3": 7.67, "formation_energy_eV_per_atom": -0.271, "band_gap_eV": 0.0, "magnetic_order_without_4f_moments": "none"}, "measured": ["Measured at an unlisted temperature: a = 3.831 Å, b = 10.543 Å and c = 4.369 Å (Physical Review B 68, 134452, 2003; COD 1534001). The relaxed volume is 2.0% smaller. In the measured cell, the relaxed fractional coordinates put every atom within 0.03 Å of its measured place."], "notes_on_the_results": {"notes": ["Relaxed PrNi: space group Cmcm, 4 atoms in the primitive cell, 21.61 Å³ per atom, 7.67 g/cm³", "Neighbours: Pr has 7 Ni (2 at 2.91, 4 at 2.95 and 1 at 3.11 Å) and 8 Pr (2 at 3.60, 4 at 3.73 and 2 at 3.83 Å). Ni has 2 Ni at 2.59 Å (110° apart) and 7 Pr (2 at 2.91, 4 at 2.95 and 1 at 3.11 Å).", "Formation energy: −0.271 eV per atom, from double hcp Pr (space group P6_3/mmc) and ferromagnetic fcc Ni (space group Fm-3m).", "Magnetism: no moments. No lower state came from starting with parallel spins. Pr's 4f moment is left out, since its 4f electrons are held in the core.", "Band gap (OFR2): none, so it is a metal. The density of states at the Fermi level, averaged over about 0.1 eV, is 0.79 per eV per atom."]}, "run_times": {"this_calculation": ["VASP, OFR2 single point, 3 runs (4 atoms, light settings): from 2.5 min (75 k-points, spin-polarised) to 6.0 min (270 k-points, spin-polarised) on 4 vCPUs (AMD EPYC), summing to 11 min.", "The learned potential PET-OMat, finite-difference Hessian to precondition DFT's relaxation, 2 runs (4 atoms): 10 s each on 4 vCPUs (AMD EPYC).", "VASP, OFR2 relaxation, 2 runs (4 atoms): 6.1 min (216 k-points, 5 steps) and 21 min (1,350 k-points, 4 steps) on 16 vCPUs (Intel Xeon).", "VASP, OFR2 single point, with its SCF unconverged, 2 runs (4 atoms, 270 k-points, spin-polarised, light settings): 58 to 63 min each on 4 vCPUs (AMD EPYC).", "VASP, check of an input that wasn't run, unfinished: 2 s on 4 vCPUs (AMD EPYC).", "VASP, OFR2 single point with band energies (4 atoms, 480 k-points, bands at 238 k-points): 1.9 min on 16 vCPUs (Intel Xeon).", "Together these used 16 vCPU-hours."]}}